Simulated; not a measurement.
{"formula": "Mg3Zr", "space_group": "Pm-3m", "property": "a calculation that gave no result", "of": {"calculation": "magnetocrystalline anisotropy", "settings": {"functional": "r2SCAN", "self-consistent": false}}, "method": {"name": "magnetocrystalline anisotropy, for the crystal as relaxed in r²SCAN", "program": "dft"}, "notes": ["The remaining notes are on the crystal's structure and ground state.", "r²SCAN can give a metal moments that are too large, or that the real one lacks, and can choose the wrong order."], "caution": "The crystal's structure or ground state is in some doubt; see the notes after the results.", "structure": {"cell": {"a": 4.456}, "sites": [["Mg", "3c", 0, 0.5, 0.5], ["Zr", "1a", 0, 0, 0]], "relaxed_in": "r²SCAN", "starting_structure": "a calculated one from the Materials Project"}, "ground_state": {"method": "r²SCAN", "program": "dft", "energy_above_hull_meV_per_atom": 37, "magnetic_order": "antiferromagnetic"}, "notes_on_the_results": {"notes": ["The anisotropy is not settled, since the spins' response to spin–orbit coupling could not be solved.", "The remaining notes are on the crystal's structure and ground state.", "Another structure of this formula, one from Alexandria in space group P4/nmm, lies 24 meV per atom below the crystal."]}, "run_times": {"this_calculation": ["r²SCAN single point with force-theorem magnetic anisotropy, stopped by an error (8 atoms, 6×6×6 k-mesh, spin-polarised): 12 s on 16 vCPUs (Intel Xeon)."]}}